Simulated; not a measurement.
{"formula": "CsCu2Cl3", "space_group": "Cmcm", "property": "Bader charges", "method": {"name": "r²SCAN+rVV10, with Bader's analysis of the density", "program": "our DFT code", "known_error": "In our tests on over 100 crystals, our DFT code's and VASP's mean charges of an element differed by 0.01 e in the median, and by about 0.3 e at most, in perchlorates, where our DFT code's match a calculation with all the electrons."}, "notes": ["A Bader charge is not an oxidation state: in a salt it's usually smaller, and in an alloy it also counts how the atoms share the space.", "Our own script averages the atoms' charges, and gives any maximum of the density on a bond between two like atoms of a non-metal or metalloid to those atoms.", "The remaining notes are on the crystal's structure and ground state.", "A real form can lie above another if it is made at high pressure or temperature. DFT can also misrank two forms, as r²SCAN puts rutile above anatase, and hcp Co above bcc.", "r²SCAN binds monovalent Cu in halides too weakly against divalent Cu and the metal, by 0.3 to 0.5 eV for each Cu atom in our tests against measurement. So it makes the real CuCl, CuBr and CuI unstable, and halides with less Cu too stable.", "r²SCAN+rVV10 puts Cu's and Ag's filled d levels too high, so such a compound's gap is typically 1 to 2 eV too narrow, and can close."], "caution": "The crystal's structure or ground state is in some doubt; see the notes after the results.", "structure": {"cell": {"a": 9.677, "b": 11.539, "c": 5.308}, "sites": [["Cs", "4c", 0, 0.1798, 0.25], ["Cu", "8e", 0.3352, 0, 0], ["Cl", "4c", 0, 0.6112, 0.25], ["Cl", "8g", 0.2177, 0.8745, 0.25]], "relaxed_in": "r²SCAN+rVV10", "starting_structure": "a measured one from the Crystallography Open Database"}, "values": {"mean_charges_e": {"Cs": 0.87, "Cu": 0.59, "Cl": -0.68}, "mean_basin_volumes_Å3": {"Cs": 36.1, "Cu": 13.8, "Cl": 28.1}}, "ground_state": {"method": "r²SCAN+rVV10", "program": "our DFT code", "energy_above_hull_meV_per_atom": 32, "magnetic_order": "none"}, "notes_on_the_results": {"notes": ["The remaining notes are on the crystal's structure and ground state.", "Its volume ends 6% smaller than in the measured structure from which it began, which is beyond the usual error.", "The crystal lies 32 meV per atom above another structure of this formula, one built by analogy with a form of CsCu₂BrCl₂, in space group P-1."]}, "run_times": {"this_property": ["Our DFT code, r²SCAN+rVV10 single point with Bader charges (12 atoms, 128 k-points): 30 s on 4 vCPUs (AMD EPYC)."]}}